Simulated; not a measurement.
{"formula": "MnMoSe4", "space_group": "P-6m2", "property": "band gap and magnetic moments under pressure", "method": {"name": "r²SCAN+rVV10, from cells of slightly less and more volume with the shape and atoms relaxed, at 0 K", "program": "dft", "known_error": "In our tests of r²SCAN on nine mostly stiff crystals without moments, the gap's dE/d ln V was on average 1.0 eV from the measured one and its dE/dP 7 meV per GPa, though a soft crystal's error per GPa can be many times that, and those tests say nothing of a magnet's slopes."}, "notes": ["Its molecules, chains or layers are only weakly bound to one another, so the modulus, and any slope per GPa, is rough.", "The remaining notes are on the crystal's structure and ground state.", "Without a U, the gap in r²SCAN+rVV10 of a compound with moments on an open d shell can be several times too narrow.", "r²SCAN+rVV10 can choose the wrong magnetic order, or give one to a crystal that really has none."], "caution": "Some of these results are doubtful; see the notes after them.", "values": {"gap_slope_with_pressure_meV_per_GPa": null, "gap_slope_with_log_volume_eV": null, "least_direct_gap_slope_with_log_volume_eV": 0.54, "log_moment_slope_with_log_volume": 0.39, "hydrostatic_bulk_modulus_GPa": 34.2}, "structure": {"cell": {"a": 3.356, "c": 12.739}, "sites": [["Mn", "1a", 0, 0, 0], ["Mo", "1d", "1/3", "2/3", 0.5], ["Se", "2g", 0, 0, 0.3712], ["Se", "2h", "1/3", "2/3", 0.1184]], "relaxed_in": "r²SCAN+rVV10", "starting_structure": "a calculated one from the Open Quantum Materials Database"}, "ground_state": {"method": "r²SCAN+rVV10", "program": "dft", "energy_above_hull_meV_per_atom": 75, "band_gap_eV": 0.41, "magnetic_order": "antiferromagnetic"}, "notes_on_the_results": {"notes": ["With 2% less and more volume (steps of 0.02 in ln V), and the shape and atoms relaxed, in the same magnetic order, the pressure changes by +0.76 and −0.61 GPa, which is a bulk modulus of 34.2 GPa. Each 1% of volume changes a by 0.14% and c by 0.72%.", "The r²SCAN+rVV10 gap changes by −43 meV when squeezed and by +11 meV when stretched. Those make no single slope, as the top of the valence bands moves to another k-point when squeezed. The squeezed side alone gives a dE/d ln V of 2.16 eV and the stretched side 0.53, and neither counts as a result.", "The least direct gap changes by −9 meV when squeezed and by +13 meV when stretched, so its dE/d ln V is 0.54 eV and its dE/dP is −15.8 meV per GPa.", "The integral of the spin density's size, which is 0.61 μB per atom, changes by −0.80% when squeezed and by +0.75% when stretched, so d ln m/d ln V is 0.39.", "A slope of under 1 eV in the volume is within the method's error, so even its sign is unsure.", "The remaining notes are on the crystal's structure and ground state.", "A non-collinear magnetic order, of which none was calculated, is likely to be lower.", "In its magnetic order, a distortion strains the crystal by up to 0.2% and shifts atoms by up to 0.04 Å, which is averaged out in the structure that is given."]}, "run_times": {"this_property": ["r²SCAN+rVV10 relaxation in a fixed cell, 6 runs (24 atoms, 80 k-points, spin-polarised): from 46 s (1 step) to 2.7 min (5 steps) on 16 vCPUs (AMD EPYC), summing to 10 min.", "r²SCAN+rVV10 single point with band energies, 3 runs (24 atoms, 80 k-points, bands at 30 k-points, spin-polarised): 57 to 60 s each on 16 vCPUs (AMD EPYC), summing to 3.0 min.", "Together these used 3.5 vCPU-hours."]}}